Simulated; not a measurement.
{"formula": "Y2WO6", "space_group": "P2_12_12_1", "property": "spin–orbit splittings at the band edges", "method": {"name": "r²SCAN with spin–orbit coupling", "program": "dft", "known_error": "In our tests on 11 semiconductors with no atom heavier than tellurium, r²SCAN's split-off energies were typically 5% under the measured ones (in Carrier and Wei, arXiv:cond-mat/0403409), while its gaps are usually too narrow, and its spin splittings have had only one test against measurement (Sakano et al., arXiv:1205.3005)."}, "notes": ["The bands, and so the gap, were made self-consistent with spin–orbit coupling, with no atom moved.", "Coordinates of k are in the reciprocal axes of the conventional cell.", "The remaining notes are on the crystal's structure and ground state.", "A real form can lie above another if it is made at high pressure or temperature. DFT can also misrank two forms, as r²SCAN puts rutile above anatase, and hcp Co above bcc.", "In a wide-gap oxide of Ti, V, Nb, Ta, Mo or W, the gap in r²SCAN is typically 0 to 15% below the measured edge of absorption, by our tests."], "caution": "The crystal's structure or ground state is in some doubt; see the notes after the results.", "structure": {"cell": {"a": 5.231, "b": 8.58, "c": 20.807}, "sites": [["Y", "4a", 0.0082, 0.2478, 0.3006], ["Y", "4a", 0.0427, 0.0859, 0.0652], ["Y", "4a", -0.0399, 0.2448, 0.568], ["Y", "4a", 0.0887, 0.1042, 0.8346], ["W", "4a", 0.0142, 0.4773, 0.811], ["W", "4a", 0.0675, 0.4813, 0.0569], ["O", "4a", 0.1023, 0.817, 0.4014], ["O", "4a", 0.1226, 0.8267, 0.633], ["O", "4a", 0.1791, 0.6218, 0.753], ["O", "4a", 0.2861, 0.6207, 0.0025], ["O", "4a", 0.1785, 0.1091, 0.3804], ["O", "4a", 0.2722, 0.5545, 0.8711], ["O", "4a", 0.2262, 0.3181, 0.7784], ["O", "4a", 0.2544, 0.9717, 0.7503], ["O", "4a", 0.2405, 0.3249, 0.016], ["O", "4a", 0.1851, 0.0457, 0.502], ["O", "4a", 0.208, 0.1263, 0.6407], ["O", "4a", 0.2928, 0.5482, 0.1212]], "relaxed_in": "r²SCAN", "starting_structure": "a calculated one from the Alexandria database"}, "values": {"r²SCAN_gap_without_the_coupling_eV": 3.74, "r²SCAN_gap_with_the_coupling_eV": 3.69, "valence_top_at": "near k = (0, 0.5, 0.17)", "conduction_bottom_at": "near k = (0, 0, 0.17)", "valence_spin_splitting_meV": 0, "valence_spin_splitting_coefficient_α_eV_Å": "under 0.05", "conduction_spin_splitting_meV": 6, "conduction_spin_splitting_coefficient_α_eV_Å": 0.09}, "ground_state": {"method": "r²SCAN", "program": "dft", "energy_above_hull_meV_per_atom": 25, "magnetic_order": "none"}, "notes_on_the_results": {"notes": ["Without the coupling, neither edge is a threefold level that lies clear of the other bands, so no split-off energy is given.", "Spins at the valence edge: the band's two branches lie within 1 meV of each other. Near the zone-boundary point k = (0, 0.5, 0) they have no splitting that is linear in k, or one with a coefficient under 0.05 eV Å. The fit gives about 0.031, which is too small to be resolved here.", "Spins at the conduction edge: the band's two branches lie 6.3 meV apart. The edge lies 0.050 Å⁻¹ from Γ, where time reversal makes them meet, and 1.5 meV lower than the band there. Near Γ they part by 2αk, with a linear coefficient α of 0.09 eV Å along [1 0 0], 0.06 along [0 0 1], and next to nothing at right angles to both. The spins keep mostly to one axis, along [1 0 0]. Their component along it makes up 91% of their squared length, with each direction of k weighted by its splitting squared. But the spin–orbit field that splits the branches keeps less to one axis than the spins do, since they follow it more fully along some axes than along others. The field's share, which is the largest α² over the sum of α² along α's three principal axes, is 65%, and counts as the overall share. Rashba's pattern makes up 0% of the spins' squared length, with the same weights.", "The remaining notes are on the crystal's structure and ground state.", "The crystal's relaxation moved far from the starting structure.", "The crystal lies 25 meV per atom above another structure of this formula, one from the Materials Project in space group P2/c."]}, "run_times": {"this_property": ["r²SCAN+SOC single point with band energies (72 atoms, 12 k-points, with a search for the band edges over many further k-points): 26 min on 16 vCPUs (Intel Xeon)."]}}